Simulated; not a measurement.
{"formula": "YAl3(BO3)4", "space_group": "R32", "property": "point defect", "of": {"defect": "F on O's site", "site": ["O", "9e", 0.1488, 0, 0.5]}, "method": {"name": "r²SCAN supercell at one k-point, searched from several starting structures in PBEsol, corrected for its size, and set against HSE06's band edges", "program": "VASP 6.6.1, with our DFT code for the band edges and the permittivity, and pydefect 0.10.1 for the correction", "known_error": "Twenty donors' levels were 0.15 eV from measured ones on average, but the seven deeper than 0.1 eV were 0.4 off and the worst 1.4; formation energies were 0.5 eV off for Schottky and Frenkel pairs, nearly all in halides, and a like calculation of neutral oxygen vacancies was 0.8 eV off."}, "notes": ["Charges from +1 to −1 were calculated, in a supercell of 120 atoms whose images lie 11.0 Å apart. There, at one mean-value k-point, away from Γ, VASP relaxed twelve defect structures with PBEsol, and then, with r²SCAN, the best at each charge that the defect held. A relaxation stops, often at its first step in the second functional, once it is predicted to gain under 4 meV more in the first or 8 meV in the second, and that gain is counted. One that runs out of steps may have up to 50 meV left. The size correction (after Kumagai and Oba) uses a static permittivity of 9.8 to 10.9 by axis. Of three sites it is on the one that is lowest at a charge of +1, by 0.23 and 0.26 eV in PBEsol. Its other charges were started only there, and on another site its levels may differ.", "The remaining notes are on the crystal's structure and ground state.", "The gap in r²SCAN is typically 20 to 30% too narrow, by our tests."], "caution": "Some of these results are doubtful; see the notes after them.", "values": {"host_band_gap_eV": 7.37, "stable_charges": [1, -1], "further_charges_may_be_stable": true, "transition_levels": [{"charges": "+1/-1", "above_valence_band_eV": 5.7, "below_conduction_band_eV": 1.67}], "formation_energy_with_fermi_level_at_valence_band_top_eV": {"+1": -2.78, "0": 2.92, "-1": 8.61}, "formation_energy_with_fermi_level_in_mid_gap_eV": 0.9, "growth_for_these_energies": {"favours_the_defect": "most", "chemical_potentials_from_elements_at_0_K_eV": {"F": -4.73, "O": -4.32}, "in_equilibrium_with": ["solid B₆O from the Materials Project", "solid YF₃ from the Materials Project", "solid Al₅O₆(BO₃) from the Materials Project", "solid Al₆(BO₃)₅F₃ from the Materials Project"]}, "capture_of_a_carrier": {"charge_before": -1, "captures": "hole", "zero_phonon_line_eV": 5.69, "relaxation_energy_eV": 1.66, "mean_phonon_energy_meV": 100, "huang_rhys_factor": null, "classical_barrier_to_nonradiative_capture_eV": 2.45, "emission_peak_if_radiative_eV": 4.04, "emission_width_at_300_K_eV": 0.98}}, "structure": {"cell": {"a": 9.286, "c": 7.225}, "sites": [["Y", "3a", 0, 0, 0], ["Al", "9d", 0.4442, 0, 0], ["B", "3b", 0, 0, 0.5], ["B", "9e", 0.557, 0, 0.5], ["O", "9e", 0.1488, 0, 0.5], ["O", "9e", 0.4087, 0, 0.5], ["O", "18f", 0.0331, 0.816, 0.1881]], "relaxed_in": "r²SCAN", "starting_structure": "a calculated one from the Materials Project"}, "ground_state": {"method": "r²SCAN", "program": "our DFT code", "energy_above_hull_meV_per_atom": 0, "magnetic_order": "none"}, "notes_on_the_results": {"notes": ["Aligned by the mean electrostatic potential, HSE06's valence-band top lies 0.94 eV below r²SCAN's, and its conduction-band bottom 0.32 eV above r²SCAN's, whose gap is 6.11 eV with the supercell's settings. Unless it is said below, a deep level stays put while those edges move, so its depth changes by that edge's shift.", "The level (+1/−1) takes more than one electron at once, but there the charge 0 lies 0.00 eV higher, so near that a negative U isn't shown.", "At a charge of +1, it has 1 B at 1.46 Å and 1 Al at 2.15 Å, where O had 1 B at 1.38 Å and 2 Al at 1.92 Å (of which 1 Al is now 2.16 Å away). At a charge of −1, it has 2 Al at 1.85 to 1.87 Å and 1 B at 2.13 Å, where O had 1 B at 1.38 Å and 2 Al at 1.92 Å, and one B atom has moved 0.8 Å away from the defect's site.", "At a charge of −1 the defect can capture a hole from the valence-band top, which frees 5.69 eV. The atoms then move, by 7.7 amu^½ Å in mass-weighted distance, and give 1.66 eV to phonons, so the emission peaks at 4.04 eV. Of that relaxation, 0.41 eV is the correction for the cell's size, mostly for the ions' polarisation beyond it. The motion and its forces are only those within the cell. By the forces that set off that motion, the phonons' mean energy is 100 meV, and so the Huang–Rhys factor is 17. That makes the band 0.96 eV wide at half its height in the cold, and 0.98 eV at 300 K. The two states' parabolas cross 2.5 eV up, which is the classical barrier to capture without light. Any error in HSE06's gap passes into these energies. This capture is at the level (0/−1), 5.69 eV above the valence-band top and 1.67 eV below the conduction-band bottom. That isn't among the levels above, since the state at a charge of 0 misses being stable by 0.00 eV where it comes nearest. In that state, with one unpaired electron and 72% of the atoms' spin on one B and one Y, it has 1 B at 1.72 Å and 2 Al at 1.98 to 2.00 Å, where O had 1 B at 1.38 Å and 2 Al at 1.92 Å. Stiff modes rule the phonons' mean energy, and far softer ones the atoms' motion, so that Huang–Rhys factor can't be trusted. The hole is taken from its band's edge, though by this method it first traps itself in this crystal, by 1.00 eV, which would lower the zero-phonon line by as much. In our tests in GaN, this method's emission peaks were 0.15 to 0.9 eV too low.", "F₂ and O₂ are taken as no richer than at 1000 K and 1 bar, and all else is at 0 K. With the Fermi level less than 2.78 eV above the valence-band top its energy is below zero, so it would form until it had pushed the Fermi level back.", "Only the nearest neighbours are listed, so longer bonds may be left out. HSE06 often makes so wide a gap too narrow, by a few tenths of an eV or, in the widest, by over 2 eV, so levels may lie further from one edge or both than is given, and one just inside the true gap may be missed. The edges' error also passes into the formation energies of charged states, and of those with a shallow or localised carrier."]}, "run_times": {"this_property": ["Our DFT code, r²SCAN single point (20 atoms, 4×4×4 k-mesh): 9 s on 4 vCPUs (AMD EPYC).", "Our DFT code, HSE06 single point with band energies (20 atoms, 28 k-points, bands at 4 k-points): 42 s on 16 vCPUs (AMD EPYC).", "Our DFT code, r²SCAN single point with band energies (20 atoms, 100 k-points, bands at 4 k-points): 10 s on 4 vCPUs (AMD EPYC).", "Our DFT code, r²SCAN DFPT Γ-point phonons, permittivity and Born charges with their ground state (20 atoms, 4×4×4 k-mesh, further k-points of its own for the field's response): 20 s on 16 vCPUs (AMD EPYC).", "pydefect, finite-size charge corrections, 12 runs: 2 to 4 s each on 4 vCPUs, summing to 29 s.", "Its runs, timed or not, include those on the perfect crystal, and any on an element, but not those behind its hull of competing phases."]}}